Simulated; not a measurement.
{"formula": "SrCa2Pd7Pt2", "space_group": "R-3m", "property": "Bader charges", "method": {"name": "r²SCAN, with Bader's analysis of the density", "program": "our DFT code", "known_error": "In our tests on over 100 crystals, our DFT code's and VASP's mean charges of an element differed by 0.01 e in the median, and by about 0.3 e at most, in perchlorates, where our DFT code's match a calculation with all the electrons."}, "notes": ["Sites are numbered by element in the order of the structure's list, and are given only where an element's atoms differ by 0.05 e or more.", "A Bader charge is not an oxidation state: in a salt it's usually smaller, and in an alloy it also counts how the atoms share the space.", "Our own script averages the atoms' charges, and gives any maximum of the density on a bond between two like atoms of a non-metal or metalloid to those atoms.", "Electrons between the atoms, as in an electride, count as an atom's unless the density has a maximum there.", "The values leave out spin–orbit coupling."], "values": {"mean_charges_e": {"Sr": 1.43, "Ca": 1.39, "Pd": -0.46, "Pt": -0.51}, "charges_of_unlike_sites_e": {"Pd1": -0.6, "Pd2": -0.43}, "mean_basin_volumes_Å3": {"Sr": 17.3, "Ca": 13.6, "Pd": 19.9, "Pt": 20.1}}, "structure": {"cell": {"a": 5.432, "c": 26.276}, "sites": [["Sr", "3a", 0, 0, 0], ["Ca", "6c", 0, 0, 0.1404], ["Pd", "3b", 0, 0, 0.5], ["Pd", "18h", 0.1652, 0.8348, 0.2491], ["Pt", "6c", 0, 0, 0.3327]], "relaxed_in": "r²SCAN", "starting_structure": "a calculated one from the Open Quantum Materials Database"}, "ground_state": {"method": "r²SCAN", "program": "our DFT code", "energy_above_hull_meV_per_atom": 76, "magnetic_order": "none"}, "run_times": {"this_property": ["Our DFT code, r²SCAN single point with Bader charges (12 atoms, 500 k-points): 42 s on 4 vCPUs (Intel Xeon)."]}}